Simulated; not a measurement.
{"property": "migration barrier, by several methods", "host": "ZnO", "host_structure": "wurtzite", "defect": "interstitial Na", "charge": 1, "unpaired_electrons": 0, "definition": "The highest point of the lowest path that was found on which the guest can travel without end in at least one direction, counted from the defect's lowest form (a form is a relaxed local minimum), at a fixed charge and spin. As for diffusion in equilibrium, the path needn't pass through that form, though a guest that starts there has to get out of it first. The guest may take a host atom's site while that atom stays beside it (within 3.3 Å for the lowest form, unless the path has a lower one, and about 4.7 Å on the way, or 0.3 Å more in the larger cell). It leaves out the energy to form the defect, and any trapping at others. That path is r²SCAN's, for travel within the (0 0 1) plane. Only this charge was tried. It needn't be the stable one at a given Fermi level.", "in_every_method": "The structures are r²SCAN's, in fixed supercells on the host's r²SCAN lattice, and the other methods' values are at those. A method shares the doubts of those that it builds on. There is no zero-point, thermal or spin–orbit term, and the two functionals have no added dispersion term. The values are for supercells with no spin polarisation, and a state with opposite moments on two parts of the defect can be lower. A charged cell has a uniform background, and no correction, which would nearly cancel in a barrier.", "check_against_measurements": "The only measured barriers of interstitials in oxides were of H, Li and He in TiO₂, SnO₂ and In₂O₃. The methods agreed far better with each other than with those. The search can miss a lower form or path, which no later method would mend, and a measured barrier can include trapping or be along a harder direction.", "methods": [{"method": "r²SCAN", "program": "dft", "how": "Plane-wave PAW DFT, on the host's r²SCAN lattice, with the supercell fixed and all atoms free. Forms were relaxed from many starts and joined by climbing-image elastic bands, in r²SCAN at 420 eV, in 96 sites with one mean-value k-point. The search then went on from its low forms and hops in 300 sites with one mean-value k-point. In all it took 79 relaxations and 52 bands in r²SCAN. r²SCAN's barrier is from single points on the deciding structures, at 520 eV with 2×2×2 k-points. Those runs were made earlier, and aren't among the times below.", "known_error": "It missed 5 measured barriers in oxides by 0.42 eV on average (at worst 1.16 too low).", "barrier_eV": 0.94}, {"method": "HSE06", "program": "dft", "how": "r²SCAN's value, plus the change from r²SCAN to HSE06 in self-consistent single points, in 96 sites at 520 eV with one mean-value k-point.", "known_error": "It missed 5 measured barriers in oxides by 0.44 eV on average (at worst 1.17 too low).", "barrier_eV": 0.97}, {"method": "RPA+ on r²SCAN's orbitals", "program": "dft", "how": "r²SCAN's value, plus the change from r²SCAN to exact exchange with random-phase correlation and a local short-range correction, evaluated once on r²SCAN's orbitals. That is for the whole cell of 96 sites at 500 eV, without the cores' correlation, at the one k-point (½, ½, 0).", "known_error": "It missed 5 measured barriers in oxides by 0.47 eV on average (at worst 1.16 too low). Another k-point moved its change by up to 0.24 eV in a test with a small gap, and by 0.03 or less in four others.", "barrier_eV": 1.08, "each_run_with_its_scf": ["43.0 minutes on 32 vCPUs, with 28 GiB", "30.7 minutes on 32 vCPUs, with 28 GiB"]}, {"method": "RPA+ on HSE06's orbitals", "program": "dft", "how": "HSE06's value, plus the change from HSE06 to exact exchange with random-phase correlation and a local short-range correction, evaluated once on HSE06's orbitals. That is for the whole cell of 96 sites at 500 eV, without the cores' correlation, at the one k-point (½, ½, 0).", "known_error": "It missed 5 measured barriers in oxides by 0.47 eV on average (at worst 1.16 too low). Other k-points moved its change by up to 0.05 eV in five hops in Si and Ge.", "barrier_eV": 1.08, "each_run_with_its_scf": ["42.9 minutes on 32 vCPUs, with 37 GiB", "38.5 minutes on 32 vCPUs, with 37 GiB"]}, {"method": "CCSD(T) embedded in RPA+", "program": "dft", "how": "The value in RPA+ on HSE06's orbitals, plus the change when coupled cluster with singles, doubles and perturbative triples replaces it for a region around the defect, in the same cell and at the same k-point. It keeps about 8 to 11 virtual natural orbitals for each occupied one, with an MP2 correction for more. The rest of the crystal stays in RPA+.", "known_error": "It missed 5 measured barriers in oxides by 0.46 eV on average (at worst 1.13 too low). A larger region or more virtual orbitals moved it by up to 0.03 eV in five simple closed-shell hops.", "why_null": "It wasn't run, since a region of whole shells, with all the nearest neighbours of the atoms that change, would have over about 48 occupied orbitals, the limit that was set for these machines' memory.", "barrier_eV": null}], "structures": {"about": "r²SCAN's places in the smaller cell, in Å, of the atoms near the change, at the minimum and then at the saddle, where like atoms are paired by nearness. The saddle needn't lie beside the minimum, so the arrows needn't show a single hop, and an atom's periodic image may be nearer to the guest than the place that is shown.", "unit_cell_ang": [[3.235, 0.0, 0.0], [-1.618, 2.802, 0.0], [0.0, 0.0, 5.211]], "supercell_ang": [[0.0, 0.0, 10.422], [0.0, 11.207, 0.0], [-9.705, -5.603, 0.0]], "atoms": ["Na 0.00 0.00 0.00 → 1.23 -1.15 0.02", "O 1.62 -0.93 1.06 → 1.60 -0.94 2.02", "Zn 1.84 -1.06 -1.02 → 1.67 -0.90 -2.21", "O 3.38 -1.95 -1.58 → 3.22 -1.88 -1.62", "O 1.56 0.90 -1.46 → 1.60 0.93 -1.63", "O 1.63 -0.94 -4.08 → 1.63 -0.93 -4.16", "Zn 3.23 -1.86 1.73 → 3.33 -1.90 1.94", "Zn 1.68 0.97 1.80 → 1.63 1.03 1.94", "O 0.00 -1.80 -1.46 → 0.00 -1.86 -1.69", "Zn 0.00 -1.94 1.80 → -0.15 -1.95 2.08", "Zn 1.63 -0.93 4.36 → 1.64 -0.92 4.16", "O -1.62 -0.93 1.06 → -1.53 -0.97 1.07", "O 0.00 1.87 1.06 → 0.05 1.84 1.09", "O -1.56 0.91 -1.46 → -1.62 0.93 -1.48", "Zn -1.84 -1.06 -1.02 → -1.62 -0.96 -0.94", "Zn 0.00 2.13 -1.01 → 0.02 1.86 -0.90", "Zn 1.61 0.93 -3.47 → 1.61 1.13 -3.76", "Zn 3.28 -1.89 -3.57 → 3.40 -1.97 -3.76", "Zn 0.00 -1.86 -3.47 → -0.14 -1.95 -3.77", "Zn -1.68 0.97 1.80 → -1.60 0.92 1.68", "O 3.23 -1.86 3.70 → 3.35 -1.92 3.93", "O 1.61 0.94 3.74 → 1.62 1.06 3.93", "O 0.00 -1.86 3.74 → -0.10 -1.92 4.02", "O 0.00 -3.75 1.09 → 0.01 -3.64 1.07", "Zn 0.00 -3.70 -0.89 → -0.03 -3.72 -0.94", "Zn 4.92 -0.95 -0.88 → 4.81 -0.95 -0.89", "Zn 3.29 -3.78 -0.88 → 3.24 -3.71 -0.90", "Zn 3.21 1.85 -0.89 → 3.19 1.85 -0.89", "O 3.23 -3.73 1.09 → 3.24 -3.68 1.09", "O 4.85 -0.93 1.09 → 4.82 -0.95 1.10", "O 3.25 1.88 1.09 → 3.20 1.85 1.10"]}, "run_times": ["r²SCAN single point, in the DFT code, 2 runs (97 atoms): 10 to 12 s each on 16 vCPUs (AMD EPYC).", "HSE06 single point, in the DFT code, 2 runs (97 atoms): 61 to 76 s each on 16 vCPUs (AMD EPYC).", "RPA+ single point on r²SCAN's orbitals, in the DFT code, 2 runs (97 atoms): 1,846 to 2,584 s each on 32 vCPUs (AMD EPYC, Intel Xeon).", "RPA+ single point on HSE06's orbitals, in the DFT code, 2 runs (97 atoms): 2,313 to 2,577 s each on 32 vCPUs (AMD EPYC)."]}